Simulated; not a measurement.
{"formula": "La2RhGe6", "space_group": "P-3m1", "property": "plasma frequency and Fermi velocity", "method": {"name": "r²SCAN", "program": "The DFT code and BoltzTraP2 26.3.1", "known_error": "In our tests on 28 metals, its plasma frequencies missed the measured ones by 13% in the median and were mostly too high, most of all in the magnets Fe and FeSn, at 1.7 and 2.6 times the measured."}, "notes": ["BoltzTraP2 interpolated the bands from 395 irreducible k-points. The sums over the Fermi surface are at 300 K, without spin–orbit coupling. The plasma frequency is Drude's, unscreened. All electrons are taken to have one mean free path λ, which isn't calculated. Correlations that make electrons heavier are left out."], "structure": {"cell": {"a": 6.223, "c": 5.399}, "sites": [["La", "2d", "1/3", "2/3", 0.1765], ["Rh", "1a", 0, 0, 0], ["Ge", "6i", 0.1731, 0.8269, 0.6815]], "relaxed_in": "r²SCAN", "starting_structure": "a calculated one from the Alexandria database"}, "values": {"plasma_frequency_eV": 4.34, "rms_fermi_velocity_1e5_m_per_s": 7.04, "resistivity_times_mean_free_path_1e-16_ohm_m2": 19.5, "lowest_plasma_frequency_eV": 3.65, "highest_plasma_frequency_eV": 4.64, "resistivity_times_mean_free_path_along_best_axis_1e-16_ohm_m2": 17.6, "resistivity_times_mean_free_path_along_worst_axis_1e-16_ohm_m2": 25.0}, "ground_state": {"method": "r²SCAN", "program": "dft", "energy_above_hull_meV_per_atom": 103, "magnetic_order": "none"}, "notes_on_the_results": {"notes": ["The plasma frequency is 4.64 eV in the ab plane and 3.65 along c, with a root mean square of 4.34. On their own k-mesh, these sums have 0.29 states per eV and atom at the Fermi level.", "The resistivity times λ is 17.6 × 10⁻¹⁶ Ω m² in the ab plane and 25.0 along c, with a harmonic mean of 19.5."]}, "run_times": {"this_property": ["r²SCAN single point with band energies (9 atoms, 384 k-points, bands at 62 k-points): 20 s on 4 vCPUs (Intel Xeon).", "r²SCAN single point with band energies, 4 runs (9 atoms, 384 k-points): from 12 s (bands at 142 k-points) to 18 s (bands at 320 k-points) on 16 vCPUs (AMD EPYC), summing to 63 s.", "BoltzTraP2, band interpolation and Boltzmann transport, 3 runs (9 atoms, 3 bands): from 5 s (62 irreducible k-points) to 5 s (395 irreducible k-points) on 4 vCPUs (AMD EPYC), summing to 15 s.", "Together these used 19 vCPU-minutes."]}}